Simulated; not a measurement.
{"formula": "Zn4TeSe2S", "space_group": "I-42m", "property": "refractive index and optical absorption", "method": {"name": "r²SCAN by independent particles, moved to HSE06's gap, without excitons, local fields, phonons or spin–orbit coupling", "program": "dft", "known_error": "In our tests on 54 crystals with direct gaps over 1.2 eV, it missed the refractive index measured below the gap by 3% on average, while Abbe numbers were about a quarter too high, and absorption near the edge was often only half the measured."}, "notes": ["If p, d or f levels of Te form a band edge, spin–orbit coupling mixes them, which can shrink the spread between polarisations.", "The onsets share the error of HSE06's gap. In our tests on 150 semiconductors to which it gave 1 to 4 eV, HSE06 missed the measured gap by 0.3 eV on average, and was up to about 1 eV too narrow in ionic ones.", "The remaining notes are on the crystal's structure and ground state.", "The gap in r²SCAN is typically 20 to 30% too narrow, by our tests.", "With spin–orbit coupling a gap in r²SCAN is usually too narrow, so it needn't be nearer the real one than the gap without."], "caution": "Some of these results are doubtful; see the notes after them.", "values": {"refractive_index_at_long_wavelengths": 2.5, "electronic_permittivity": 6.27, "refractive_index_at_589_nm": 2.68, "refractive_index_at_589_nm_by_polarisation": {"across c": 2.68, "along c": 2.69}, "birefringence_at_long_wavelengths": 0.003, "birefringence_at_589_nm": 0.015, "abbe_number": null, "onset_of_direct_absorption_at_1_per_μm_eV": 2.5, "onset_above_band_gap_eV": 0.09, "onset_of_direct_absorption_at_10_per_μm_eV": 3.73, "direct_absorption_at_589_nm_per_μm": 0, "efficiency_of_an_ideal_solar_cell_0.5_μm_thick_by_direct_absorption_percent": 12.2}, "structure": {"cell": {"a": 5.71, "c": 11.393}, "sites": [["Zn", "8i", 0.2302, 0.2302, 0.3737], ["Te", "2a", 0, 0, 0], ["Se", "4d", 0, 0.5, 0.25], ["S", "2b", 0, 0, 0.5]], "relaxed_in": "r²SCAN", "starting_structure": "a calculated one from the Alexandria database"}, "ground_state": {"method": "r²SCAN", "program": "dft", "energy_above_hull_meV_per_atom": 21, "magnetic_order": "none"}, "notes_on_the_results": {"notes": ["Every transition is moved up by 0.52 eV, which makes the least direct gap 2.41 eV, as in HSE06. That is also its band gap.", "The transition across r²SCAN's least direct gap, at Γ, is allowed: its Kane energy 2|p|²/m is 4.0 eV, as a mean over polarisations (0.00 across c and 12 along c). Another strong transition lies only 0.09 eV higher, and isn't counted.", "Some polarisation reaches 1 per μm at 2.44 eV, and at 2.53 eV all of them do, a spread of 0.09 eV. By axis, it is first reached at 2.53 eV across c and 2.44 eV along c.", "Up to 9 eV, the mean ε₂, smoothed, has a peak of 14 at 6.1 eV.", "The mean index rises by 0.2137 from 656 to 486 nm, for an Abbe number of 7.9, which doesn't count, since the crystal absorbs at or near those wavelengths.", "Sunlight (AM1.5G) offers 7.4 mA/cm² above the band gap of 2.41 eV, of which a film 500 nm thick on a mirror, with no reflection at its front, absorbs 6.3. With only the radiative loss of a perfect absorber with that gap, a film's efficiency would be 12.2%.", "Spin–orbit coupling, which is left out, narrows the least direct gap by 0.14 eV, and may move the onsets by as much."]}, "run_times": {"this_property": ["HSE06 single point (8 atoms, 75 k-points): 45 s on 16 vCPUs (Intel Xeon).", "r²SCAN single point with independent-particle optics, 2 runs (8 atoms, 5×5×5 k-mesh): 16 s (1 k-point for the optics, 15 empty bands) and 1.8 min (35 empty bands) on 4 vCPUs (AMD EPYC).", "Together these used 20 vCPU-minutes."]}}